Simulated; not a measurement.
{"material": "amorphous SiO₂/largely crystalline HfO₂ with an oxide layer of 75% Ra and 25% Y", "family": "dipole layers between amorphous silica and largely crystalline hafnia", "design": {"dopant": "Ra", "codopant": "Y", "share": 25}, "added_cations_1e14_per_cm2": {"Ra": 5.44, "Y": 1.81}, "method": "Learned potentials made this structure. NEP89 quenched the two films, and PET-MAD relaxed them, and then, with every mass set to 25 u, melted the middle of the stack at 5000 K, held it at 3200 K for 4.5 ps, cooled it to 1400 K in 9 ps and then to 100 K, and relaxed it. r²SCAN at 500 eV (PAW, Γ point, dipole correction) then relaxed it for up to 12 steps, towards 0.12 eV/Å. Atoms tagged 0 stayed where the potentials put them, and those tagged 2 moved as one body. The undoped stacks' and crystalline oxides' values were calculated beforehand in the DFT code, with the same PAW files. A threshold shift is the vacuum step of a blank, which is the same stack with a layer of HfO₂, less this stack's.", "check_against_measurements": "This method missed its check: for six elements, differences between mean shifts were 0.32 V off, where 0.25 was allowed and predicting no change gives 0.44. That supports a large change's direction, and not its size. The other quantities are unchecked. No measured shift was compared for Ra. Measured with Y alone, in other stacks: −0.14 V for 0.1 nm of its oxide, and −0.22 V for 0.7 nm (Zheng et al., IEEE Transactions on Electron Devices, 2022).", "limits": "There is no silicon channel, gate metal or fixed charge, and the layer was put at the interface by hand. The potentials have no explicit long-range electrostatics. PET-MAD's energies favour large dipoles more than r²SCAN's do, so it probably exaggerates differences between layers. The slab's free faces can set its gap. The melt's height is fixed by an assumed volume for each oxide, which the added thickness mostly repeats.", "note": "This is one small glass. Its step scatters from glass to glass by 0.6 to 1.2 V, depending on the layer, so only the mean of many is a prediction. A state's shares are as the DFT code divides it among the atoms, and another division would give other shares.", "zero_of_the_shifts": "The blank only adds HfO₂ to HfO₂, which should shift nothing, yet its vacuum step lies 0.26 ± 0.05 V from that of the stack with no layer, for an unknown cause. So the zero of these shifts is unsure by about that much, and those from the blank were mostly more negative than the measured ones.", "threshold_shift_of_all_cells_V": {"mean": -0.952, "standard_error": 0.089, "cells": 128, "mean_from_the_stack_with_no_layer": -0.687}, "r2SCAN": {"vacuum_step_hafnia_less_silica_eV": 0.285, "slab_gap_eV": 3.595, "highest_filled_state_shares": {"Si": 0.0, "O": 0.95, "Hf": 0.05, "Y": 0.0, "Ra": 0.0}, "lowest_empty_state_shares": {"Si": 0.19, "O": 0.64, "Hf": 0.01, "Y": 0.08, "Ra": 0.07}, "threshold_shift_V": -2.26, "largest_force_left_eV_per_angstrom": 0.063, "dopants": {"Ra": {"effective_coordination_number": 5.78, "oxygen_bond_angstrom": 2.789, "share_of_its_oxygens_on_Si": 0.41, "share_of_its_oxygens_on_Hf": 0.59}, "Y": {"effective_coordination_number": 4.22, "oxygen_bond_angstrom": 2.21, "share_of_its_oxygens_on_Si": 0.56, "share_of_its_oxygens_on_Hf": 0.33}}, "Si_O_Si_bridges": 44, "oxygens_on_one_Si": 8, "O_O_bonds": 0}, "structure_from_the_learned_potentials": {"cell_angstrom": [10.5, 10.5, 30.0], "elements": "Si Si O O O Si O Si Si O O Si O O Si O O O O O O Si O O Si Si Si Si O O O Si O O O O Si O Si O O O O O Si O O O Si O O Si O Si O O Si O O O Si O Si O O O O O Si O Si O O O O Hf O Hf O Hf O O Hf O Hf Hf O O Hf O O O Hf O Hf O Hf O O O Hf O Hf O Hf Hf O Hf O O O O O O O O O O O O Hf O O O O Hf Hf O O Hf O O O Hf Hf Hf O Hf O O Hf O O O O O O Y O Ra Ra Ra O O O O Ra O Ra Y Ra", "tags": "01101100010001111011011010111101100111011111110010010011101000001100010021211111222212222112121221111122111221211121212122121212122221222111221111111111111111111", "positions_angstrom": [[5.265, 9.789, 6.273], [7.607, 5.722, 9.33], [1.521, 6.995, 12.916], [4.364, 3.748, 6.677], [8.526, 4.962, 10.456], [1.638, 5.547, 12.224], [2.082, 4.79, 7.328], [4.171, 7.804, 8.286], [0.012, 1.104, 7.0], [5.434, 10.076, 10.822], [4.382, 6.175, 8.005], [0.307, 8.926, 6.008], [2.952, 1.602, 7.483], [9.691, 1.76, 13.26], [9.602, 9.146, 11.207], [9.452, 3.561, 15.191], [7.385, 6.221, 12.872], [5.263, 8.869, 7.65], [10.08, 2.888, 10.957], [6.754, 0.578, 13.015], [6.665, 4.502, 8.798], [4.51, 8.786, 11.199], [1.76, 2.924, 9.2], [0.81, 10.486, 6.111], [10.242, 2.208, 14.826], [8.231, 9.89, 6.245], [1.829, 8.562, 12.962], [7.086, 7.33, 11.793], [4.333, 4.188, 13.47], [9.491, 0.284, 11.174], [0.596, 0.721, 8.498], [5.81, 0.872, 11.742], [1.352, 4.499, 13.368], [3.448, 6.298, 5.637], [4.139, 8.991, 5.347], [8.257, 8.581, 12.011], [2.895, 1.525, 11.509], [6.478, 2.128, 10.858], [2.056, 1.378, 8.816], [3.151, 9.019, 12.101], [9.554, 8.369, 9.806], [2.096, 8.844, 14.536], [6.942, 6.914, 10.227], [4.28, 1.206, 12.308], [10.033, 4.394, 10.366], [3.113, 5.612, 11.554], [1.498, 8.148, 5.217], [10.365, 4.466, 8.804], [10.356, 1.551, 11.797], [6.758, 9.815, 5.586], [2.825, 8.132, 7.428], [5.954, 3.315, 9.769], [8.307, 6.558, 8.097], [2.994, 7.885, 5.82], [4.05, 8.039, 9.864], [2.896, 0.759, 10.05], [3.96, 4.276, 11.915], [8.932, 0.849, 6.636], [0.349, 9.045, 12.304], [9.318, 9.075, 5.319], [3.603, 5.219, 6.898], [0.397, 2.699, 6.889], [4.455, 2.186, 7.284], [5.073, 0.924, 6.447], [5.208, 4.269, 10.86], [0.454, 5.464, 11.126], [5.297, 2.321, 8.683], [10.45, 8.149, 7.426], [1.056, 3.74, 7.998], [5.571, 7.927, 12.118], [9.045, 8.014, 8.256], [8.076, 9.159, 7.678], [2.033, 5.775, 24.723], [3.724, 10.086, 19.034], [9.029, 5.775, 24.72], [1.92, 8.887, 19.442], [5.758, 7.103, 20.372], [3.976, 6.029, 20.676], [8.851, 6.86, 19.92], [7.314, 0.214, 20.574], [9.022, 2.965, 24.779], [2.028, 0.524, 24.729], [0.28, 1.816, 24.357], [0.284, 0.563, 22.774], [2.077, 3.808, 19.101], [9.036, 9.654, 23.26], [9.034, 0.526, 24.731], [0.279, 3.289, 22.971], [3.781, 7.064, 24.356], [2.946, 3.112, 11.42], [0.946, 7.636, 20.504], [5.531, 8.214, 24.783], [7.335, 5.817, 20.608], [5.526, 0.524, 24.716], [5.353, 3.314, 19.392], [7.289, 0.557, 22.773], [2.032, 4.402, 23.252], [3.519, 2.403, 19.754], [4.075, 5.944, 16.064], [7.01, 5.338, 15.723], [2.606, 7.561, 16.169], [5.446, 9.779, 21.141], [9.026, 4.4, 23.254], [7.267, 5.811, 22.773], [0.076, 5.891, 20.616], [3.979, 0.662, 20.694], [0.438, 10.262, 18.934], [5.524, 4.404, 23.256], [2.033, 2.967, 24.78], [6.23, 7.176, 17.667], [2.031, 8.217, 24.781], [5.484, 3.238, 17.396], [2.053, 10.24, 21.073], [8.989, 4.612, 21.165], [7.286, 8.535, 22.971], [3.463, 7.54, 19.472], [5.526, 5.772, 24.734], [9.054, 9.818, 21.165], [3.769, 0.555, 22.768], [2.292, 3.333, 17.209], [5.532, 9.646, 23.252], [5.524, 2.965, 24.78], [2.115, 4.93, 21.0], [3.782, 8.531, 22.963], [0.81, 2.411, 19.749], [3.776, 1.815, 24.349], [5.704, 5.279, 17.147], [3.778, 3.279, 22.955], [5.486, 4.574, 21.128], [7.28, 7.064, 24.357], [0.284, 8.535, 22.961], [0.286, 5.812, 22.768], [7.274, 3.285, 22.961], [0.008, 0.787, 20.58], [0.284, 7.068, 24.351], [2.033, 9.653, 23.254], [3.785, 5.808, 22.772], [5.223, 8.504, 18.782], [5.874, 1.684, 20.392], [1.406, 6.033, 15.788], [7.277, 1.818, 24.352], [9.036, 8.214, 24.783], [4.004, 4.904, 18.987], [0.469, 5.048, 18.858], [6.932, 4.702, 18.944], [6.89, 9.684, 18.89], [8.312, 8.593, 15.172], [8.586, 10.252, 13.982], [1.406, 1.149, 12.054], [2.326, 0.719, 16.842], [9.139, 3.314, 18.006], [9.068, 8.502, 17.884], [4.198, 8.676, 16.856], [1.45, 8.369, 17.501], [8.706, 1.506, 19.886], [1.334, 2.234, 14.922], [6.928, 3.66, 13.774], [9.56, 0.919, 15.584], [5.856, 7.848, 14.944], [2.558, 4.278, 15.233], [9.672, 6.15, 14.502]]}, "structure_after_r2SCAN": {"cell_angstrom": [10.5, 10.5, 30.0], "elements": "Si Si O O O Si O Si Si O O Si O O Si O O O O O O Si O O Si Si Si Si O O O Si O O O O Si O Si O O O O O Si O O O Si O O Si O Si O O Si O O O Si O Si O O O O O Si O Si O O O O Hf O Hf O Hf O O Hf O Hf Hf O O Hf O O O Hf O Hf O Hf O O O Hf O Hf O Hf Hf O Hf O O O O O O O O O O O O Hf O O O O Hf Hf O O Hf O O O Hf Hf Hf O Hf O O Hf O O O O O O Y O Ra Ra Ra O O O O Ra O Ra Y Ra", "tags": "01101100010001111011011010111101100111011111110010010011101000001100010021211111222212222112121221111122111221211121212122121212122221222111221111111111111111111", "positions_angstrom": [[5.265, 9.789, 6.273], [7.562, 5.756, 9.336], [1.269, 7.121, 12.899], [4.364, 3.748, 6.677], [8.5, 5.026, 10.443], [1.496, 5.646, 12.31], [2.082, 4.79, 7.328], [4.171, 7.804, 8.286], [0.012, 1.104, 7.0], [5.278, 10.167, 10.858], [4.382, 6.175, 8.005], [0.307, 8.926, 6.008], [2.952, 1.602, 7.483], [9.507, 1.822, 13.193], [9.446, 9.235, 11.168], [9.189, 3.602, 15.129], [7.283, 6.314, 12.837], [5.263, 8.869, 7.65], [10.004, 2.92, 10.897], [6.586, 0.67, 13.07], [6.665, 4.502, 8.798], [4.364, 8.855, 11.202], [1.778, 2.929, 9.174], [0.81, 10.486, 6.111], [10.048, 2.296, 14.773], [8.231, 9.89, 6.245], [1.625, 8.668, 12.938], [6.948, 7.407, 11.765], [4.296, 4.201, 13.423], [9.36, 0.365, 11.046], [0.596, 0.721, 8.498], [5.639, 0.951, 11.808], [1.191, 4.646, 13.476], [3.448, 6.298, 5.637], [4.139, 8.991, 5.347], [8.073, 8.689, 11.915], [2.755, 1.602, 11.545], [6.311, 2.225, 10.94], [2.056, 1.378, 8.816], [2.97, 9.058, 12.054], [9.514, 8.394, 9.795], [1.878, 8.99, 14.495], [6.852, 6.951, 10.192], [4.108, 1.256, 12.378], [9.997, 4.436, 10.36], [2.987, 5.711, 11.664], [1.498, 8.148, 5.217], [10.365, 4.466, 8.804], [10.214, 1.592, 11.762], [6.758, 9.815, 5.586], [2.825, 8.132, 7.428], [5.856, 3.373, 9.783], [8.307, 6.558, 8.097], [2.994, 7.885, 5.82], [3.98, 8.097, 9.838], [2.846, 0.805, 10.088], [3.831, 4.349, 11.92], [8.932, 0.849, 6.636], [0.148, 9.186, 12.309], [9.318, 9.075, 5.319], [3.603, 5.219, 6.898], [0.397, 2.699, 6.889], [4.455, 2.186, 7.284], [5.073, 0.924, 6.447], [4.997, 4.354, 10.738], [0.422, 5.482, 11.111], [5.297, 2.321, 8.683], [10.45, 8.149, 7.426], [1.056, 3.74, 7.998], [5.428, 7.984, 12.092], [9.045, 8.014, 8.256], [8.076, 9.159, 7.678], [1.282, 6.056, 24.719], [3.072, 10.271, 19.046], [8.278, 6.056, 24.716], [1.254, 9.124, 19.391], [5.02, 7.305, 20.379], [3.219, 6.252, 20.656], [8.072, 7.085, 19.927], [6.585, 0.482, 20.552], [8.271, 3.246, 24.775], [1.276, 0.805, 24.725], [-0.471, 2.097, 24.353], [-0.467, 0.844, 22.77], [1.287, 4.02, 19.152], [8.284, 9.935, 23.256], [8.282, 0.807, 24.727], [-0.472, 3.57, 22.967], [3.03, 7.345, 24.351], [2.791, 3.187, 11.439], [0.141, 7.902, 20.358], [4.779, 8.495, 24.778], [6.596, 6.001, 20.587], [4.775, 0.805, 24.712], [4.547, 3.554, 19.33], [6.537, 0.838, 22.769], [1.28, 4.683, 23.248], [2.746, 2.571, 19.696], [3.697, 6.162, 16.012], [6.719, 5.378, 15.799], [2.185, 7.765, 16.2], [4.732, 10.037, 21.159], [8.275, 4.681, 23.25], [6.516, 6.092, 22.769], [-0.696, 6.147, 20.596], [3.255, 0.88, 20.68], [-0.167, 10.553, 18.898], [4.773, 4.685, 23.252], [1.282, 3.248, 24.776], [5.722, 7.354, 17.706], [1.28, 8.498, 24.777], [4.637, 3.507, 17.317], [1.341, 10.437, 21.074], [8.237, 4.854, 21.172], [6.534, 8.816, 22.966], [2.76, 7.73, 19.387], [4.775, 6.053, 24.73], [8.307, 10.07, 21.166], [3.018, 0.836, 22.764], [1.365, 3.497, 17.271], [4.78, 9.927, 23.248], [4.772, 3.246, 24.776], [1.345, 5.201, 21.027], [3.031, 8.812, 22.959], [0.013, 2.711, 19.936], [3.025, 2.096, 24.345], [5.308, 5.465, 17.086], [3.027, 3.56, 22.951], [4.718, 4.795, 21.106], [6.529, 7.345, 24.353], [-0.467, 8.816, 22.956], [-0.466, 6.093, 22.764], [6.522, 3.566, 22.957], [-0.71, 0.994, 20.553], [-0.468, 7.349, 24.347], [1.281, 9.934, 23.25], [3.034, 6.089, 22.768], [4.605, 8.678, 18.772], [5.125, 1.932, 20.327], [1.067, 6.189, 15.873], [6.525, 2.099, 24.347], [8.285, 8.495, 24.779], [3.169, 5.096, 19.017], [-0.295, 5.293, 18.858], [6.226, 4.827, 18.936], [6.18, 9.929, 18.889], [7.998, 8.72, 15.177], [8.43, 10.304, 13.995], [1.262, 1.182, 12.024], [1.895, 0.864, 16.83], [8.513, 3.451, 17.953], [8.442, 8.815, 17.973], [3.757, 8.903, 16.847], [0.936, 8.67, 17.398], [7.996, 1.67, 19.78], [1.137, 2.348, 14.805], [6.82, 3.737, 13.688], [9.426, 0.982, 15.544], [5.498, 8.029, 14.948], [2.187, 4.399, 15.444], [9.312, 6.282, 14.723]]}, "run_times": ["melt and quench of 2 cells with the learned potential PET-MAD, 64 runs (161 atoms): 4,298 to 8,013 s each on 4 vCPUs (AMD EPYC).", "r²SCAN relaxation, 128 runs (161 atoms): 317 to 2,439 s each on 16 vCPUs (AMD EPYC, Intel Xeon).", "HSE06 single point, 4 runs (161 atoms): 705 to 939 s each on 16 vCPUs (AMD EPYC, Intel Xeon)."]}